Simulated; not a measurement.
{"formula": "Mg5Rh2AgBi2", "space_group": "P4/mbm", "property": "plasma frequency and Fermi velocity", "method": {"name": "r²SCAN", "program": "The DFT code and BoltzTraP2 26.3.1", "known_error": "In our tests on 28 metals, its plasma frequencies missed the measured ones by 13% in the median and were mostly too high, most of all in the magnets Fe and FeSn, at 1.7 and 2.6 times the measured."}, "notes": ["BoltzTraP2 interpolated the bands from 380 irreducible k-points. The sums over the Fermi surface are at 300 K, without spin–orbit coupling. The plasma frequency is Drude's, unscreened. All electrons are taken to have one mean free path λ, which isn't calculated. Correlations that make electrons heavier are left out."], "values": {"plasma_frequency_eV": 4.38, "rms_fermi_velocity_1e5_m_per_s": 6.38, "resistivity_times_mean_free_path_1e-16_ohm_m2": 18.1, "lowest_plasma_frequency_eV": 3.86, "highest_plasma_frequency_eV": 5.28, "resistivity_times_mean_free_path_along_best_axis_1e-16_ohm_m2": 14.0, "resistivity_times_mean_free_path_along_worst_axis_1e-16_ohm_m2": 21.2}, "structure": {"cell": {"a": 11.165, "c": 3.274}, "sites": [["Mg", "2c", 0, 0.5, 0.5], ["Mg", "8j", 0.0465, 0.2085, 0.5], ["Rh", "4g", 0.369, 0.869, 0], ["Ag", "2a", 0, 0, 0], ["Bi", "4g", 0.1888, 0.6888, 0]], "relaxed_in": "r²SCAN", "starting_structure": "a calculated one from the Alexandria database"}, "ground_state": {"method": "r²SCAN", "program": "dft", "energy_above_hull_meV_per_atom": 173, "magnetic_order": "none"}, "notes_on_the_results": {"notes": ["The plasma frequency is 3.86 eV in the ab plane and 5.28 along c, with a root mean square of 4.38. On their own k-mesh, these sums have 0.37 states per eV and atom at the Fermi level.", "The resistivity times λ is 21.2 × 10⁻¹⁶ Ω m² in the ab plane and 14.0 along c, with a harmonic mean of 18.1."]}, "run_times": {"this_property": ["r²SCAN single point with band energies, 7 runs (20 atoms, 108 k-points): from 21 s (bands at 66 k-points) to 2.0 min (bands at 320 k-points) on 16 vCPUs (Intel Xeon), summing to 7.0 min.", "BoltzTraP2, band interpolation and Boltzmann transport, 4 runs (20 atoms): from 4 s (8 bands, 33 irreducible k-points) to 11 s (9 bands, 150 irreducible k-points) on 4 vCPUs (AMD EPYC), summing to 29 s.", "Together these used 1.9 vCPU-hours."]}}